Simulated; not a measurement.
{"formula": "La5Mg4Zn4", "space_group": "I4/m", "property": "electric field gradients and quadrupole couplings", "method": {"name": "r²SCAN", "program": "dft", "known_error": "In our tests on 74 crystals, 83 quadrupole couplings of various elements lay typically 10% from the measured ones, and within 25% four times in five, though small ones can be far off."}, "notes": ["The gradients are for atoms at rest. Vzz is the tensor's principal value of largest size. A coupling is the size of eQVzz/h, for the isotope's tabulated quadrupole moment Q (Stone, IAEA, INDC(NDS)-0833, 2021). A site's number counts its element's sites in the structure's order."], "caution": "Some of these results are doubtful; see the notes after them.", "values": {"sites": {"La1": {"Vzz_1e21_V_per_m2": 8.37, "asymmetry": 0.0, "Vzz_axis": "along c", "isotope": "139La", "quadrupole_coupling_size_MHz": 41.7, "highest_NQR_line_MHz": 8.94}, "La2": {"Vzz_1e21_V_per_m2": 15.0, "asymmetry": 0.11, "Vzz_axis": "at right angles to c", "isotope": "139La", "quadrupole_coupling_size_MHz": 74.8, "highest_NQR_line_MHz": 16.0}, "Mg": {"Vzz_1e21_V_per_m2": 0.48, "asymmetry": 0.46, "isotope": "25Mg", "quadrupole_coupling_size_MHz": 2.31, "highest_NQR_line_MHz": 0.667}, "Zn": {"Vzz_1e21_V_per_m2": 3.0, "asymmetry": 0.7, "isotope": "67Zn", "quadrupole_coupling_size_MHz": 8.85, "highest_NQR_line_MHz": 2.46}}}, "structure": {"cell": {"a": 12.092, "c": 4.688}, "sites": [["La", "2a", 0, 0, 0], ["La", "8h", 0.2893, 0.3628, 0], ["Mg", "8h", 0.1033, 0.5744, 0], ["Zn", "8h", 0.0531, 0.2585, 0]], "relaxed_in": "r²SCAN", "starting_structure": "a calculated one from the Alexandria database"}, "ground_state": {"method": "r²SCAN", "program": "dft", "energy_above_hull_meV_per_atom": 40, "magnetic_order": "none"}, "notes_on_the_results": {"notes": ["At Mg and Zn, a coarser mesh of k-points may change the gradient by up to a quarter, or by 0.04 × 10²¹ V/m² where it is small."]}, "run_times": {"this_property": ["r²SCAN single point with electric field gradients, 2 runs (13 atoms): 15 s (324 k-points) and 20 s (648 k-points) on 16 vCPUs (AMD EPYC)."]}}